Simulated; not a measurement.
{"formula": "Ba3MnGe2O8", "space_group": "P-3m1", "property": "lattice thermal conductivity", "of": {"temperature_K": 300}, "method": {"name": "harmonic phonons by finite displacements in r²SCAN+U", "program": "Our DFT code for the forces and phonopy 4.13 for the interpolation, with our own scripts for the force constants and sums", "known_error": "In our tests of r²SCAN, 11 of 136 crystals with a measured structure had an imaginary mode, and in 7 crystals whose lowest mode was at 20i to 73i cm⁻¹, VASP's lay within 9 cm⁻¹ of it."}, "notes": ["Its magnetic state has less symmetry than its space group, as has any distortion that comes with it, which can split modes, and where it makes two kinds of one named point, the softer is listed.", "The remaining notes are on the crystal's structure and ground state.", "In our tests on oxides of divalent Mn or Ni, the gap in r²SCAN with a U was mostly too narrow, by up to 1.8 eV.", "r²SCAN+U can choose the wrong magnetic order, or give one to a crystal that really has none."], "caution": "Some of these results are doubtful; see the notes after them.", "values": {"conductivity_W_per_m_K": null}, "structure": {"cell": {"a": 5.784, "c": 7.429}, "sites": [["Ba", "1a", 0, 0, 0], ["Ba", "2d", "1/3", "2/3", 0.3419], ["Mn", "1b", 0, 0, 0.5], ["Ge", "2d", "1/3", "2/3", 0.779], ["O", "2d", "1/3", "2/3", 0.0103], ["O", "6i", 0.1707, 0.8293, 0.6846]], "relaxed_in": "r²SCAN+U (U = 1.7 eV on Mn)", "starting_structure": "a calculated one from the Alexandria database"}, "ground_state": {"method": "r²SCAN+U", "program": "our DFT code", "energy_above_hull_meV_per_atom": 4, "magnetic_order": "antiferromagnetic"}, "notes_on_the_results": {"notes": ["No conductivity was calculated, since the Boltzmann equation needs every phonon to be real.", "There are imaginary modes at 4 of the 6 wavevectors that were calculated. The lowest calculated mode is 61i cm⁻¹ at A. It has 61% of its kinetic energy on O and 38% on Ba, and moves the atoms mostly perpendicular to c. O moves furthest. So the crystal would distort at 0 K, unless zero-point motion prevents it. Heat can make such a structure stable, which harmonic phonons can't show."]}, "run_times": {"this_property": ["Our DFT code, r²SCAN+U single point, 117 runs (spin-polarised): from 13 s (28 atoms, 32 k-points) to 1.7 min (56 atoms, 16 k-points) on 16 vCPUs, summing to 82 min.", "Our DFT code, PBEsol+U single point (28 atoms, 24 k-points, spin-polarised): 26 s on 4 vCPUs (AMD EPYC).", "Our DFT code, PBEsol+U single point (28 atoms, 108 k-points, spin-polarised): 25 s on 16 vCPUs (AMD EPYC).", "Our DFT code, PBEsol+U relaxation (28 atoms, 24 k-points, spin-polarised, 6 steps): 14 s on 16 vCPUs (AMD EPYC).", "Our DFT code, PBEsol+U single point with band energies, 2 runs (28 atoms, 108 k-points, spin-polarised): 28 s (bands at 20 k-points) and 47 s (bands at 74 k-points) on 16 vCPUs (AMD EPYC).", "Our DFT code, PBEsol+U DFPT permittivity and Born charges with their ground state (28 atoms, 24 k-points, further k-points of its own for the field's response, spin-polarised): 73 s on 16 vCPUs (AMD EPYC).", "phonopy, phonon spectrum and thermal properties from given force constants (14 atoms): 7 s on 4 vCPUs (AMD EPYC).", "phonopy, phonon density of states from given force constants (14 atoms): 3 s on 4 vCPUs (AMD EPYC).", "Together these used 23 vCPU-hours."]}}